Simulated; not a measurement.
{"formula": "ErIr3B2", "space_group": "P6/mmm", "property": "Bader charges", "method": {"name": "r²SCAN, with Bader's analysis of the density", "program": "our DFT code", "known_error": "In our tests on ten compounds of lanthanides with 4f in the core, our DFT code's charge on the lanthanide was 0.03 to 0.08 e higher than VASP's, and no other element's differed by more."}, "notes": ["A Bader charge is not an oxidation state: in a salt it's usually smaller, and in an alloy it also counts how the atoms share the space.", "Our own script averages the atoms' charges, and gives any maximum of the density on a bond between two like atoms of a non-metal or metalloid to those atoms.", "Electrons between the atoms, as in an electride, count as an atom's unless the density has a maximum there.", "The values leave out spin–orbit coupling.", "The remaining notes are on the crystal's structure and ground state.", "Er is calculated as trivalent, with its 4f electrons held in the core, so their moment and levels are left out. Its PAW file is pslibrary's, regenerated with an added f projector that was set by agreement with VASP.", "The ground state's values with spin–orbit coupling are our DFT code's without it, plus the changes that VASP finds in r²SCAN, since our DFT code can't add it with our PAW files that hold 4f electrons in the core."], "values": {"mean_charges_e": {"Er": 1.75, "Ir": -0.62, "B": 0.05}, "mean_basin_volumes_Å3": {"Er": 14.0, "Ir": 17.2, "B": 6.9}}, "structure": {"cell": {"a": 5.422, "c": 3.119}, "sites": [["Er", "1a", 0, 0, 0], ["Ir", "3g", 0.5, 0, 0.5], ["B", "2c", "1/3", "2/3", 0]], "relaxed_in": "r²SCAN", "starting_structure": "a measured one from the Crystallography Open Database"}, "ground_state": {"method": "r²SCAN", "program": "our DFT code", "energy_above_hull_meV_per_atom": 5, "magnetic_order_without_4f_moments": "none"}, "notes_on_the_results": {"notes": ["The remaining notes are on the crystal's structure and ground state.", "The crystal's relaxation began in space group C2/m with 6 atoms in the primitive cell, and ended within 0.03 Å of the higher symmetry of space group P6/mmm."]}, "run_times": {"this_property": ["Our DFT code, r²SCAN single point with Bader charges (6 atoms, 1,080 k-points): 36 s on 4 vCPUs (AMD EPYC)."]}}